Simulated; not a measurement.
{"title": "SnCl₄(g) + H* → SnCl₃* + HCl(g), at a surface Si atom at a step's edge on H-covered Si(001)-2×1 with unrebonded SB steps", "sort": "exchange with a surface group", "process": "epitaxy on Si from the vapour, or its doping, pretreatment or contamination", "equation": "SnCl₄(g) + H* → SnCl₃* + HCl(g)", "surface": "H-covered Si(001)-2×1 with unrebonded SB steps: a strip of the top layer, three dimers long, that repeats every eight surface spacings. The steps cross its dimer rows, and each atom of their edges keeps a dangling bond. Each dangling bond bears H. The site is a surface Si atom at a step's edge. In the equation, * marks a group on the surface.", "molecules": ["tin tetrachloride"], "series": [{"series": "exchange with a surface group, as the face changes (reaction: SnCl₄(g) + H* → SnCl₃* + HCl(g); crystal: Si; cover of the other sites: H)", "what_changes": "the face", "here": "(001)-2×1 with unrebonded SB steps, at a surface Si atom at a step's edge"}, {"series": "exchange with a surface group, as the reaction changes (crystal: Si; face: (001)-2×1 with unrebonded SB steps; cover of the other sites: H; at a surface Si atom at a step's edge)", "what_changes": "the reaction", "here": "SnCl₄(g) + H* → SnCl₃* + HCl(g)"}], "method": {"slab": "The slab has 7 atomic layers, and was built at the bulk's r²SCAN+rVV10 lattice constants. Its lowest two layers are held, as is the underside's ending of H. The top's reconstruction and cover were chosen, and weren't tested against others. For this record DFT relaxed all but the 128 held atoms of the slab's 304 (Si₂₀₄H₁₀₀), in a periodic cell of 15.37 by 30.75 Å at 90° (4.73 nm²) that is 27.5 Å high.", "dft": "Plane-wave PAW DFT in our DFT code, with a cutoff of 510 eV (around which the plane waves fade out), the single k-point (0.25, 0.25), Gaussian smearing of 0.02 eV and a dipole correction. Each gas is one molecule in a box, at the same cutoff. Structures were converged on r²SCAN+rVV10's own forces, to 0.03 eV/Å unless a doubt says otherwise, by our optimiser, in which a learned potential only chooses the next point. Each energy is then a single point with a search for lower electronic states, magnetic ones included. The values in HSE06-D3(BJ), rev-vdW-DF2 and RPBE are such single points on r²SCAN+rVV10's structures, and not those methods' own minima or saddles. RPBE has no dispersion term, so can put a state that dispersion binds, as it does a large adsorbed molecule, far too high.", "search": "Paths were searched with the potential PET-MAD (PET-MAD-S 1.6, learned from r²SCAN without spin), with D3(BJ) added. From 1 choice of reacting atoms it relaxed 100 poses with the bonds half made, tried to climb from 7 of them to saddles, and drove the bonds from 10 other starts, and found 10 paths, repeats included. 3 of the lowest paths were then tried in DFT. The record gives one that runs downhill from the gas if there is one, and otherwise the lowest, preferring those without side reactions. Each saddle has a negative curvature in DFT, and was followed down on both sides. A lower path, or another reaction altogether, may exist. Any barrier between the gas and the path's start wasn't searched for in DFT.", "clusters": "A value “on a cluster” is the slab's in HSE06-D3(BJ), plus the named method's less HSE06-D3(BJ)'s on H10Cl4Si4Sn, which is cut from each structure around the reacting atoms, with H on its 8 cut bonds. A gas is its own cluster. Those runs are our DFT code's, all-electron and scalar-relativistic, with the functionals in x2c-TZVPPall with added diffuse functions, and with no counterpoise correction. CCSD(T) is on restricted Hartree–Fock orbitals, with a frozen core and frozen natural orbitals, in x2c-TZVPPall, and MP2 adds the step to x2c-QZVPPall with diffuse functions, without extrapolating. Whatever the cluster leaves out, such as most of a molecule's binding by dispersion, stays the hybrid's. As a test of the cut, the change from r²SCAN+rVV10 to HSE06-D3(BJ) in the barrier differs by 0.11 eV between cluster and slab, or 7% of that value.", "zero_point_terms": "They are harmonic, from the vibrations of 11 atoms at and around the reacting bonds, with all the others held. Each is for r²SCAN+rVV10's own states, and needn't suit a method whose value is between others.", "warnings": "The optimiser's points go through the program's interface for dynamics, which can warn of a trajectory's energy whenever the search jumps to an unrelated structure. A real change of electronic state at a given structure shows against its single point, and is then listed as a doubt."}, "known_errors": ["This sort of step hasn't been checked against measurements. Where 17 of our saddles' energies from the gas were set against experiments, mostly for small molecules on silicon and metals, r²SCAN+rVV10 was off by 0.38 eV on average (70% of their mean size), and too low in 16. On the same structures the error was 0.30 eV (55%) in rev-vdW-DF2, 0.28 eV (51%) in RPBE.", "In 94 random steps of this kind, a second search with two to four times the tries found a path more than 0.1 eV lower, or one with no barrier, in 6, where barriers averaged 1.0 eV. Six slower ones hadn't ended, and neither search can find a mechanism that wasn't among its routes.", "On our structures, mostly of non-metals, VASP's single points repeated 133 of r²SCAN+rVV10's barriers to 0.008 eV on average (1% of their mean size), and 159 reaction energies to 0.012 eV (1%). A finer k-mesh moved such values by under 0.01 eV on average (under 1%), and by 0.17 eV at most.", "Energies are electronic ones, extrapolated to no smearing, with no zero-point, thermal or entropy terms and no spin–orbit coupling. They hold for this slab and coverage, and the slab's size wasn't varied for this case."], "reacting_bonds": {"site_and_mechanism": "the two bonds swap partners", "bonds_to_form": ["Sn305–Si27", "Cl306–H303"], "bonds_to_break": ["Sn305–Cl306", "Si27–H303"]}, "outcome": "One saddle was found on the path.", "values": [{"quantity": "barrier", "definition": "The energy of the saddle less that of the path's start.", "eV": {"r²SCAN+rVV10": 1.62, "CCSD(T) on a cluster": 1.99, "HSE06-D3(BJ)": 1.62, "rev-vdW-DF2": 1.51, "RPBE": 2.24, "ωB97M-V on a cluster": 2.0}, "agreement": "The slab's 3 methods with dispersion span 0.11 eV, or 7% of r²SCAN+rVV10's value.", "zero_point_term_to_add_eV": {"r²SCAN+rVV10": -0.12}}, {"quantity": "saddle's energy from the gas", "definition": "The energy of the saddle less that of the reactants apart. It's negative where the saddle lies below the gas's level.", "eV": {"r²SCAN+rVV10": 1.25, "CCSD(T) on a cluster": 1.52, "HSE06-D3(BJ)": 1.1, "rev-vdW-DF2": 1.14, "RPBE": 2.46, "ωB97M-V on a cluster": 1.51}, "agreement": "The slab's 3 methods with dispersion agree on the sign, and span 0.15 eV, or 12% of r²SCAN+rVV10's value. RPBE, without dispersion, has the same sign as r²SCAN+rVV10.", "zero_point_term_to_add_eV": {"r²SCAN+rVV10": -0.11}}, {"quantity": "reverse barrier", "definition": "The energy of the saddle less that of the path's end.", "eV": {"r²SCAN+rVV10": 1.5, "CCSD(T) on a cluster": 1.94, "HSE06-D3(BJ)": 1.68, "rev-vdW-DF2": 1.49, "RPBE": 1.82, "ωB97M-V on a cluster": 1.9}, "agreement": "The slab's 3 methods with dispersion span 0.19 eV, or 13% of r²SCAN+rVV10's value.", "zero_point_term_to_add_eV": {"r²SCAN+rVV10": -0.11}}, {"quantity": "largest rise", "definition": "Each method's own largest rise from one state to a later one, between the reactants and the products, among the states that it calculated. In r²SCAN+rVV10 it's from the path's start to the saddle.", "eV": {"r²SCAN+rVV10": 1.62, "CCSD(T) on a cluster": 1.99, "HSE06-D3(BJ)": 1.62, "rev-vdW-DF2": 1.51, "RPBE": 2.46, "ωB97M-V on a cluster": 2.0}, "agreement": "The slab's 3 methods with dispersion span 0.11 eV, or 7% of r²SCAN+rVV10's value.", "zero_point_term_to_add_eV": {"r²SCAN+rVV10": -0.12}}, {"quantity": "adsorption energy", "definition": "The energy of the path's start less that of the reactants apart. It's negative where the gas binds, before it reacts. Only places near the reacting sites were searched.", "eV": {"r²SCAN+rVV10": -0.37, "CCSD(T) on a cluster": -0.47, "HSE06-D3(BJ)": -0.52, "rev-vdW-DF2": -0.37, "RPBE": 0.22, "ωB97M-V on a cluster": -0.49}, "agreement": "The slab's 3 methods with dispersion agree on the sign, and span 0.15 eV, or 41% of r²SCAN+rVV10's value. RPBE, without dispersion, has the opposite sign to r²SCAN+rVV10.", "zero_point_term_to_add_eV": {"r²SCAN+rVV10": 0.01}}, {"quantity": "reaction energy", "definition": "The energy of the products apart less that of the reactants apart. It's negative where the step releases energy. The surface after was relaxed from this path's end, and may not be in its lowest form.", "eV": {"r²SCAN+rVV10": 0.03, "CCSD(T) on a cluster": -0.15, "HSE06-D3(BJ)": -0.28, "rev-vdW-DF2": -0.08, "RPBE": 0.64, "ωB97M-V on a cluster": -0.13}, "agreement": "The slab's 3 methods with dispersion lie on both sides of zero, and span 0.31 eV.", "zero_point_term_to_add_eV": {"r²SCAN+rVV10": -0.04}}, {"quantity": "reaction energy before anything leaves", "definition": "The energy of the path's end less that of the reactants apart.", "eV": {"r²SCAN+rVV10": -0.25, "CCSD(T) on a cluster": -0.42, "HSE06-D3(BJ)": -0.58, "rev-vdW-DF2": -0.35, "RPBE": 0.65, "ωB97M-V on a cluster": -0.39}, "agreement": "The slab's 3 methods with dispersion agree on the sign, and span 0.33 eV, or 132% of r²SCAN+rVV10's value. RPBE, without dispersion, has the opposite sign to r²SCAN+rVV10.", "zero_point_term_to_add_eV": {"r²SCAN+rVV10": 0.0}}, {"quantity": "desorption energy of what leaves", "definition": "The energy of the products apart less that of the path's end. It includes the surface's relaxation afterwards, and no barrier to it was searched for.", "eV": {"r²SCAN+rVV10": 0.27, "CCSD(T) on a cluster": 0.27, "HSE06-D3(BJ)": 0.3, "rev-vdW-DF2": 0.27, "RPBE": -0.01, "ωB97M-V on a cluster": 0.27}, "agreement": "The slab's 3 methods with dispersion agree on the sign, and span 0.03 eV, or 11% of r²SCAN+rVV10's value.", "zero_point_term_to_add_eV": {"r²SCAN+rVV10": -0.04}}], "rate_constants": {"about": "log₁₀ of rates in s⁻¹ over one saddle at one site, by harmonic transition-state theory. Each takes its method's energies, and r²SCAN+rVV10's quantum vibrations of the atoms that the zero-point terms cover, with those under 50 cm⁻¹ raised to that. The spread is that of the methods with dispersion. It isn't the whole error, since tunnelling, other paths, anharmonic motion and the other atoms' entropy are left out. None is given where a barrier is too low for the theory, or from a molecule that the method binds by under 3kT. They haven't been checked against measurements, and aren't rates of growth or etching.", "tables": [{"of": "From the gas over the saddle. It's for a free site and an ideal gas at 1 Torr, and holds while adsorbed molecules mostly desorb again. None is given where they would mostly fill the site.", "rates": [{"celsius": 400, "log10_per_second": {"r²SCAN+rVV10": -7.3, "CCSD(T) on a cluster": -9.3, "HSE06-D3(BJ)": -6.2, "rev-vdW-DF2": -6.5, "RPBE": -16.4, "ωB97M-V on a cluster": -9.2}, "spread_in_decades": 3.1}, {"celsius": 600, "log10_per_second": {"r²SCAN+rVV10": -5.1, "CCSD(T) on a cluster": -6.6, "HSE06-D3(BJ)": -4.2, "rev-vdW-DF2": -4.4, "RPBE": -12.0, "ωB97M-V on a cluster": -6.5}, "spread_in_decades": 2.4}, {"celsius": 800, "log10_per_second": {"r²SCAN+rVV10": -3.6, "CCSD(T) on a cluster": -4.8, "HSE06-D3(BJ)": -2.9, "rev-vdW-DF2": -3.1, "RPBE": -9.3, "ωB97M-V on a cluster": -4.8}, "spread_in_decades": 1.9}, {"celsius": 1000, "log10_per_second": {"r²SCAN+rVV10": -2.5, "CCSD(T) on a cluster": -3.6, "HSE06-D3(BJ)": -2.0, "rev-vdW-DF2": -2.1, "RPBE": -7.3, "ωB97M-V on a cluster": -3.6}, "spread_in_decades": 1.6}]}, {"of": "From the path's start over the saddle. The molecule can desorb instead, so this doesn't rank gases by how readily they react.", "rates": [{"celsius": 400, "log10_per_second": {"r²SCAN+rVV10": 1.6, "CCSD(T) on a cluster": -1.2, "HSE06-D3(BJ)": 1.6, "rev-vdW-DF2": 2.4, "RPBE": null, "ωB97M-V on a cluster": -1.3}, "spread_in_decades": 3.7}, {"celsius": 600, "log10_per_second": {"r²SCAN+rVV10": 4.2, "CCSD(T) on a cluster": 2.1, "HSE06-D3(BJ)": 4.2, "rev-vdW-DF2": 4.9, "RPBE": null, "ωB97M-V on a cluster": 2.1}, "spread_in_decades": 2.8}, {"celsius": 800, "log10_per_second": {"r²SCAN+rVV10": 5.9, "CCSD(T) on a cluster": 4.2, "HSE06-D3(BJ)": 5.9, "rev-vdW-DF2": 6.4, "RPBE": null, "ωB97M-V on a cluster": 4.1}, "spread_in_decades": 2.3}, {"celsius": 1000, "log10_per_second": {"r²SCAN+rVV10": 7.1, "CCSD(T) on a cluster": 5.6, "HSE06-D3(BJ)": 7.1, "rev-vdW-DF2": 7.5, "RPBE": null, "ωB97M-V on a cluster": 5.6}, "spread_in_decades": 1.9}]}, {"of": "Backwards from the path's end over the saddle. The molecule can desorb instead, so this doesn't rank gases by how readily they react.", "rates": [{"celsius": 400, "log10_per_second": {"r²SCAN+rVV10": 1.2, "CCSD(T) on a cluster": -2.0, "HSE06-D3(BJ)": -0.1, "rev-vdW-DF2": 1.3, "RPBE": null, "ωB97M-V on a cluster": -1.8}, "spread_in_decades": 3.3}, {"celsius": 600, "log10_per_second": {"r²SCAN+rVV10": 3.7, "CCSD(T) on a cluster": 1.2, "HSE06-D3(BJ)": 2.6, "rev-vdW-DF2": 3.7, "RPBE": null, "ωB97M-V on a cluster": 1.3}, "spread_in_decades": 2.5}]}]}, "states": {"about": "All of these are r²SCAN+rVV10's, unless a key names another method. An atom's number is its place in the cell, and a bonded neighbour is any atom within about 1.3 times the sum of the covalent radii, which at a saddle can be a mere contact. Energies count from the surface before the step, with any arriving gas far away. An imaginary wavenumber is from DFT's curvature along a direction that the optimiser's model gave, so its size is a lower limit. Stiff vibrations are the harmonic ones above 1300 cm⁻¹, of the atoms around the reacting bonds alone. Bader's charges are left out where their basins were doubtful, and on a slab with covalent bonds between like atoms, where their signs can mislead. Löwdin's are on another scale, and are too positive by the electrons that their orbitals miss, as their mean shows. A slab's gap and edges are those of the whole thin slab at its k-points, surface states and underside included, so they aren't the material's own. Those points omit Γ, so they can overstate even the slab's gap, and serve only to compare states. Where a molecule has no bound empty level, its LUMO is a state of its box. The dipole is the whole cell's, and is positive where its positive end is on top.", "in_order": [{"state": "the surface before the step", "is": "a minimum", "lengths_Å": {"Si27–H303": 1.5}, "stiff_vibrations_per_cm": [2137, 2161], "bonded_neighbours_Å": {"Si27": "H303 1.50, Si59 2.34, Si3 2.36, Si58 2.36", "H303": "Si27 1.50"}, "loewdin_charges_e": {"Si27": 0.14, "H303": -0.05, "mean of all atoms": 0.04}, "gap_eV": {"r²SCAN+rVV10": 1.98, "HSE06-D3(BJ)": 2.43}, "band_edges_from_the_vacuum_eV": {"r²SCAN+rVV10": {"highest_filled": -5.4, "lowest_empty": -3.42}, "HSE06-D3(BJ)": {"highest_filled": -5.65, "lowest_empty": -3.22}}, "dipole_e_Å": 0.44}, {"state": "the arriving gas", "is": "a molecule of SnCl₄", "lengths_Å": {"Sn305–Cl306": 2.29}, "bonded_neighbours_Å": {"Sn305": "Cl306 2.29, Cl309 2.30, Cl307 2.30, Cl308 2.30", "Cl306": "Sn305 2.29"}, "loewdin_charges_e": {"Sn305": 1.33, "Cl306": -0.27, "mean of all atoms": 0.05}, "homo_lumo_gap_eV": {"r²SCAN+rVV10": 4.75, "HSE06-D3(BJ)": 5.72}}, {"state": "the path's start", "is": "a minimum", "energy_eV": -0.37, "lengths_Å": {"Sn305–Si27": 4.66, "Cl306–H303": 3.05, "Sn305–Cl306": 2.3, "Si27–H303": 1.49}, "stiff_vibrations_per_cm": [2150, 2158], "bonded_neighbours_Å": {"Si27": "H303 1.49, Si59 2.34, Si58 2.36, Si3 2.36", "H303": "Si27 1.49", "Sn305": "Cl308 2.29, Cl309 2.30, Cl307 2.30, Cl306 2.30", "Cl306": "Sn305 2.30"}, "loewdin_charges_e": {"Si27": 0.14, "H303": -0.07, "Sn305": 1.32, "Cl306": -0.26, "mean of all atoms": 0.04}, "gap_eV": {"r²SCAN+rVV10": 1.37, "HSE06-D3(BJ)": 1.93}, "dipole_e_Å": 0.44}, {"state": "the saddle", "is": "a saddle", "energy_eV": 1.25, "lengths_Å": {"Sn305–Si27": 2.73, "Cl306–H303": 1.75, "Sn305–Cl306": 2.62, "Si27–H303": 1.73}, "angles_deg": {"Cl306–Sn305–Si27": 78, "H303–Si27–Sn305": 61, "Sn305–Cl306–H303": 64, "Si27–H303–Cl306": 152}, "imaginary_wavenumber_per_cm": 829, "stiff_vibrations_per_cm": [2202], "bonded_neighbours_Å": {"Si27": "H303 1.73, Si3 2.38, Si58 2.39, Si59 2.45, Sn305 2.73", "H303": "Si27 1.73", "Sn305": "Cl308 2.34, Cl309 2.34, Cl307 2.39, Cl306 2.62, Si27 2.73", "Cl306": "Sn305 2.62"}, "loewdin_charges_e": {"Si27": -0.07, "H303": 0.11, "Sn305": 1.1, "Cl306": -0.29, "mean of all atoms": 0.04}, "gap_eV": {"r²SCAN+rVV10": 1.07, "HSE06-D3(BJ)": 1.5}, "dipole_e_Å": -0.34}, {"state": "the path's end", "is": "a minimum", "energy_eV": -0.25, "lengths_Å": {"Sn305–Si27": 2.64, "Cl306–H303": 1.29, "Sn305–Cl306": 4.9, "Si27–H303": 5.67}, "stiff_vibrations_per_cm": [2212, 2781], "bonded_neighbours_Å": {"Si27": "Si58 2.36, Si59 2.37, Si3 2.37, Sn305 2.64", "H303": "Cl306 1.29", "Sn305": "Cl308 2.34, Cl307 2.36, Cl309 2.38, Si27 2.64", "Cl306": "H303 1.29"}, "loewdin_charges_e": {"Si27": -0.01, "H303": 0.26, "Sn305": 0.97, "Cl306": -0.21, "mean of all atoms": 0.04}, "gap_eV": {"r²SCAN+rVV10": 1.85, "HSE06-D3(BJ)": 2.32}, "dipole_e_Å": -0.26}, {"state": "the surface after the step", "is": "a minimum", "lengths_Å": {"Sn305–Si27": 2.63}, "stiff_vibrations_per_cm": [2209], "bonded_neighbours_Å": {"Si27": "Si58 2.36, Si59 2.36, Si3 2.37, Sn305 2.63", "Sn305": "Cl308 2.35, Cl309 2.35, Cl307 2.36, Si27 2.63"}, "loewdin_charges_e": {"Si27": -0.02, "Sn305": 0.98, "mean of all atoms": 0.04}, "gap_eV": {"r²SCAN+rVV10": 1.92, "HSE06-D3(BJ)": 2.38}, "band_edges_from_the_vacuum_eV": {"r²SCAN+rVV10": {"highest_filled": -5.64, "lowest_empty": -3.72}, "HSE06-D3(BJ)": {"highest_filled": -5.9, "lowest_empty": -3.52}}, "dipole_e_Å": -0.21}, {"state": "the leaving gas", "is": "a molecule of HCl", "lengths_Å": {"Cl306–H303": 1.28}, "stiff_vibrations_per_cm": [2975], "bonded_neighbours_Å": {"H303": "Cl306 1.28", "Cl306": "H303 1.28"}, "loewdin_charges_e": {"H303": 0.28, "Cl306": -0.19, "mean of all atoms": 0.05}, "homo_lumo_gap_eV": {"r²SCAN+rVV10": 7.77, "HSE06-D3(BJ)": 8.29}}]}, "structures": {"about": "Positions in Å of the reacting groups and the atoms that hold them, with the vacuum along +z. The slab is periodic in its plane, so two bonded atoms may be printed a cell apart. The minima and saddles are r²SCAN+rVV10's.", "the path's start": "Si3 8.41 15.37 15.00; Si27 7.76 13.47 13.75; Si58 5.76 13.48 12.49; Si59 9.61 13.38 12.33; H303 7.77 12.22 14.57; Sn305 7.42 11.76 18.07; Cl306 9.47 12.14 17.10; Cl307 5.74 12.88 16.97; Cl308 6.96 9.51 18.05; Cl309 7.49 12.51 20.24", "the saddle": "Si3 8.51 15.50 14.99; Si27 7.71 13.55 13.88; Si58 5.74 13.47 12.54; Si59 9.67 13.35 12.41; H303 8.67 12.19 14.37; Sn305 7.35 12.53 16.39; Cl306 9.48 11.24 15.59; Cl307 5.52 14.02 16.81; Cl308 6.17 10.57 16.87; Cl309 8.63 13.21 18.23", "the path's end": "Si3 8.45 15.48 14.98; Si27 7.70 13.58 13.77; Si58 5.72 13.50 12.49; Si59 9.61 13.32 12.40; H303 9.40 9.27 17.04; Sn305 7.23 12.17 15.95; Cl306 9.55 7.98 17.01; Cl307 6.14 13.68 17.39; Cl308 5.88 10.34 16.53; Cl309 9.29 11.67 17.01"}, "run_times": ["relaxations with the learned potential PET-MAD and D3(BJ) (304 atoms): 45 s on 8 vCPUs (AMD EPYC).", "search for the step's paths with the learned potential PET-MAD and D3(BJ) (309 atoms): 9,506 s on 16 vCPUs (Intel Xeon).", "r²SCAN+rVV10 relaxation in our DFT code, with the learned potential PET-MAD choosing the steps, 4 runs (304 to 309 atoms): 172 to 274 s each on 16 vCPUs (AMD EPYC).", "a run of our DFT code that needed more memory, 9 runs (304 to 309 atoms): 106 to 274 s each on 16 vCPUs (AMD EPYC).", "r²SCAN+rVV10 single point in our DFT code, with a search for lower electronic states, 7 runs (304 to 309 atoms): 188 to 361 s each on 32 vCPUs (AMD EPYC, Intel Xeon).", "r²SCAN+rVV10 relaxation of a molecule in our DFT code, with the learned potential PET-MAD choosing the steps, 2 runs (2 to 5 atoms): 12 to 23 s each on 8 vCPUs (AMD EPYC, Intel Xeon).", "r²SCAN+rVV10 single point of a molecule in our DFT code, with a search for lower electronic states, 2 runs (2 to 5 atoms): 16 to 20 s each on 8 vCPUs (AMD EPYC, Intel Xeon).", "r²SCAN+rVV10 search for saddles and their ends in our DFT code, with the learned potential PET-MAD choosing the steps (309 atoms): 3,983 s on 16 vCPUs (AMD EPYC).", "rev-vdW-DF2 single point of a molecule in our DFT code, with a search for lower electronic states, 2 runs (2 to 5 atoms): 15 to 18 s each on 8 vCPUs (AMD EPYC, Intel Xeon).", "RPBE single point of a molecule in our DFT code, with a search for lower electronic states, 2 runs (2 to 5 atoms): 8 to 13 s each on 8 vCPUs (AMD EPYC).", "HSE06-D3(BJ) single point of a molecule in our DFT code, with a search for lower electronic states, 2 runs (2 to 5 atoms): 21 to 22 s each on 8 vCPUs (AMD EPYC, Intel Xeon).", "rev-vdW-DF2 single point in our DFT code, with a search for lower electronic states (304 atoms): 209 s on 32 vCPUs (Intel Xeon).", "RPBE single point in our DFT code, with a search for lower electronic states (304 atoms): 386 s on 16 vCPUs (AMD EPYC).", "HSE06-D3(BJ) single point in our DFT code, with a search for lower electronic states (304 atoms): 48 s on one H100.", "rev-vdW-DF2 single points on 4 structures in our DFT code, with a search for lower electronic states (309 atoms): 791 s on 32 vCPUs (AMD EPYC).", "RPBE single points on 4 structures in our DFT code, with a search for lower electronic states (309 atoms): 1,736 s on 16 vCPUs (AMD EPYC).", "HSE06-D3(BJ) single points on 4 structures in our DFT code, with a search for lower electronic states (309 atoms): 190 s on one H200.", "r²SCAN+rVV10 force constants by finite differences in our DFT code, 5 runs (304 to 309 atoms): 2,827 to 4,269 s each on 16 vCPUs (AMD EPYC, Intel Xeon).", "r²SCAN+rVV10 force constants by finite differences in our DFT code, 2 runs (2 to 5 atoms): 37 to 138 s each on 8 vCPUs (AMD EPYC, Intel Xeon).", "single points of a molecule or a capped cluster in HSE06-D3(BJ), ωB97M-V, r²SCAN+rVV10, in a triple-zeta basis, in our DFT code, 7 runs (2 to 19 atoms): 5 to 44 s each on 8 vCPUs (AMD EPYC).", "CCSD(T) of a molecule or a capped cluster in a triple-zeta basis, with MP2 in a quadruple-zeta one, in our DFT code, 2 runs (2 to 14 atoms): 5 to 83 s each on 8 vCPUs (AMD EPYC, Intel Xeon).", "CCSD(T) of a molecule or a capped cluster in a triple-zeta basis, with MP2 in a quadruple-zeta one, in our DFT code, 2 runs (5 to 17 atoms): 30 to 136 s each on 16 vCPUs (AMD EPYC).", "CCSD(T) of a molecule or a capped cluster in a triple-zeta basis, with MP2 in a quadruple-zeta one, in our DFT code, 3 runs (19 atoms): 65 to 128 s each on 32 vCPUs (AMD EPYC, Intel Xeon)."]}